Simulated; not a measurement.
{"formula": "CaSnO3", "space_group": "Cmcm", "property": "phonon spectrum", "method": {"name": "harmonic phonons by finite displacements in r²SCAN", "program": "The DFT code for the forces and phonopy 4.13 for the interpolation, with our own scripts for the force constants and sums", "known_error": "In our tests of r²SCAN on insulators without moments, the highest optical frequency at Γ, without any longitudinal shift, was typically 1.3% from the measured one (91 crystals) and the entropy at 298 K 1.2% (62), with nine in ten within about 6 and 4%, but one soft polar mode was 30% too low."}, "notes": ["The force constants are from frozen waves at 14 distinct wavevectors, on a superlattice that is at least 12 Å across.", "The LO–TO splitting is from Born charges and ε∞ found by perturbation theory with r²SCAN.", "The optical frequencies at Γ are without the shift of the longitudinal modes.", "The sums over the modes are given whether or not the crystal survives to each temperature, and leave out anharmonicity and thermal expansion.", "An instability between the calculated wavevectors could be missed, as could a weak one to a uniform strain.", "The Debye temperature is that of a Debye spectrum with the same mean frequency, and can lie far from the usual one, which rests on the sound waves.", "The dispersion's lines are in the reciprocal axes of the conventional cell, and run from Γ up to the wave that doubles the primitive cell. A point with * is interpolated, which is least sure for the lowest branches, and can make a real mode imaginary. At ζ = 0 the longitudinal modes have their shift for that direction.", "Wavevectors q are in the reciprocal axes of the conventional cell. After ≡ comes the shortest equivalent one.", "The values leave out spin–orbit coupling.", "The remaining notes are on the crystal's structure and ground state.", "The gap in r²SCAN is typically 20 to 30% too narrow, by our tests."], "values": {"has_imaginary_modes": false, "highest_frequency_cm-1": 725, "optical_frequencies_at_gamma_cm-1": [90, 151, 154, 157, 182, 226, 226, 231, 286, 288, 288, 318, 328, 336, 383, 388, 403, 404, 421, 425, 450, 456, 508, 522, 567, 640, 694], "highest_longitudinal_frequency_at_gamma_cm-1": 725, "frequencies_at_zone_boundary_cm-1": {"q = (0, 0, 1/2)": [62, 62, 86, 86, 150, 150, 153, 153, 215, 215, 269, 269, 319, 319, 325, 325, 385, 385, 391, 391, 416, 416, 449, 449, 492, 492, 550, 550, 710, 710], "q = (1, 0, 0) ≡ (0, 1, 0)": [78, 79, 101, 114, 140, 141, 156, 160, 161, 240, 254, 275, 289, 300, 307, 318, 335, 352, 365, 425, 438, 438, 450, 458, 497, 521, 589, 613, 641, 680], "q = (1, 0, 1/2) ≡ (0, 1, 1/2)": [88, 88, 120, 120, 131, 131, 150, 150, 215, 215, 245, 245, 297, 297, 326, 326, 359, 359, 389, 389, 432, 432, 458, 458, 510, 510, 579, 579, 679, 679], "q = (1/2, 1/2, 0)": [117, 138, 142, 155, 180, 187, 204, 230, 270, 279, 301, 302, 304, 306, 337, 354, 396, 399, 405, 424, 430, 437, 466, 469, 510, 517, 536, 567, 631, 654], "q = (1/2, 1/2, 1/2)": [133, 133, 164, 164, 174, 174, 210, 210, 272, 272, 280, 280, 325, 325, 345, 345, 391, 391, 414, 414, 447, 447, 497, 497, 500, 500, 525, 525, 650, 650]}, "dispersion_cm-1": {"(ζ, 0, 0)": {"ζ = 0": [0, 0, 0, 90, 151, 154, 157, 182, 226, 227, 231, 286, 288, 288, 328, 336, 379, 383, 388, 403, 404, 421, 450, 456, 508, 522, 567, 631, 639, 694], "ζ = 1/2": [118, 140, 141, 151, 188, 188, 193, 233, 270, 273, 301, 303, 305, 318, 330, 352, 397, 397, 414, 422, 424, 430, 466, 478, 507, 524, 528, 569, 631, 654], "ζ = 1": [78, 79, 101, 114, 140, 141, 156, 160, 161, 240, 254, 275, 289, 300, 307, 318, 335, 352, 365, 425, 438, 438, 450, 458, 497, 521, 589, 613, 641, 680]}, "(0, ζ, 0)": {"ζ = 0": [0, 0, 0, 90, 151, 154, 157, 182, 226, 227, 231, 286, 288, 318, 328, 336, 341, 383, 388, 404, 420, 421, 425, 456, 508, 513, 567, 627, 639, 694], "ζ = 1/2": [52, 53, 96, 98, 137, 147, 155, 173, 174, 231, 268, 278, 296, 297, 318, 326, 335, 364, 375, 417, 433, 436, 439, 449, 504, 517, 577, 622, 640, 687], "ζ = 1": [78, 79, 101, 114, 140, 141, 156, 160, 161, 240, 254, 275, 289, 300, 307, 318, 335, 352, 365, 425, 438, 438, 450, 458, 497, 521, 589, 613, 641, 680]}, "(0, 0, ζ)": {"ζ = 0": [0, 0, 0, 90, 151, 154, 159, 197, 226, 227, 231, 288, 288, 318, 328, 336, 381, 383, 388, 403, 404, 425, 450, 456, 486, 508, 522, 567, 694, 725], "ζ = 1/4*": [33, 41, 80, 83, 133, 152, 154, 201, 202, 229, 246, 281, 303, 320, 327, 332, 383, 384, 387, 399, 408, 423, 449, 453, 488, 500, 534, 563, 699, 721], "ζ = 1/2": [62, 62, 86, 86, 150, 150, 153, 153, 215, 215, 269, 269, 319, 319, 325, 325, 385, 385, 391, 391, 416, 416, 449, 449, 492, 492, 550, 550, 710, 710]}}, "density_of_states": {"bin_width_cm-1": 40, "percent_of_modes": [0, 1, 5, 9, 9, 7, 7, 9, 7, 7, 11, 8, 6, 6, 2, 1, 4, 1, 0]}, "mean_frequency_cm-1": 345, "mean_frequency_by_element_cm-1": {"Ca": 223, "Sn": 212, "O": 430}, "debye_temperature_of_the_mean_frequency_K": 662, "widest_gap_cm-1": 0, "zero_point_energy_meV_per_atom": 64.1, "vibrational_free_energy_meV_per_atom": {"50 K": 64, "100 K": 63, "200 K": 55, "298 K": 40, "600 K": -44, "1000 K": -211}, "vibrational_entropy_J_per_K_mol_atoms": {"50 K": 0.8, "100 K": 3.7, "200 K": 11.5, "298 K": 18.5, "600 K": 33.7, "1000 K": 45.9}, "isochoric_heat_capacity_J_per_K_mol_atoms": {"50 K": 2.1, "100 K": 7.2, "200 K": 15.4, "298 K": 19.5, "600 K": 23.3, "1000 K": 24.3}, "isochoric_specific_heat_at_298_K_J_per_g_K": 0.471, "mean_on_site_force_constant_N_per_m": {"Ca": 135, "Sn": 413, "O": 190}, "rms_displacement_along_one_axis_at_298_K_Å": {"Ca": 0.078, "Sn": 0.057, "O": 0.072}, "rms_displacement_along_one_axis_at_0_K_Å": {"Ca": 0.047, "Sn": 0.03, "O": 0.053}, "rms_displacement_by_axis_at_298_K_Å": {"Ca": {"a": 0.069, "b": 0.074, "c": 0.089}, "Sn": {"a": 0.054, "b": 0.059, "c": 0.056}, "O": {"a": 0.071, "b": 0.072, "c": 0.074}}}, "measured": ["Measured on CaSnO3 (Pnma): standard entropy 16.7 J/(K·mol of atoms) (298 K).", "Measured on CaSnO3 (Pnma): standard entropy 83.7 J/(mol K) (298 K)."], "structure": {"cell": {"a": 3.124, "b": 10.351, "c": 7.534}, "sites": [["Ca", "4c", 0, 0.2571, 0.25], ["Sn", "4a", 0, 0, 0], ["O", "4c", 0, 0.9218, 0.25], ["O", "8f", 0, 0.3699, 0.5558]], "relaxed_in": "r²SCAN", "starting_structure": "a calculated one from the Open Quantum Materials Database"}, "ground_state": {"method": "r²SCAN", "program": "dft", "energy_above_hull_meV_per_atom": 33, "magnetic_order": "none"}, "notes_on_the_results": {"notes": ["The zone's boundary is listed only where a wave doubles the cell. The softest mode there has 68% of its kinetic energy on Sn, 19% on O and 13% on Ca, and moves the atoms mostly along a. Sn moves furthest.", "The spectrum has no gap wider than 6 cm⁻¹.", "The remaining notes are on the crystal's structure and ground state.", "The crystal lies 33 meV per atom above another structure of this formula, a measured one (COD 9015404) in space group Pnma."]}, "run_times": {"this_property": ["r²SCAN single point, 13 runs (10 atoms, 192 k-points): 12 to 22 s each on 4 vCPUs (AMD EPYC), summing to 4.1 min.", "r²SCAN single point, 89 runs: from 9 s (20 atoms, 96 k-points) to 56 s (40 atoms, 48 k-points) on 16 vCPUs, summing to 30 min.", "r²SCAN DFPT permittivity and Born charges with their ground state (10 atoms, 96 k-points, further k-points of its own for the field's response): 13 s on 16 vCPUs (AMD EPYC).", "phonopy, phonon spectrum and thermal properties from given force constants (10 atoms): 3 s on 4 vCPUs (AMD EPYC).", "phonopy, phonon density of states from given force constants (10 atoms): 3 s on 4 vCPUs (AMD EPYC).", "phonopy, phonon dispersion from given force constants (10 atoms): 2 s on 4 vCPUs (AMD EPYC).", "Together these used 8.4 vCPU-hours."]}}